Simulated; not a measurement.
{"conductor": "Ir (fcc)", "boundary": "Σ3 (112)[1-10] symmetric tilt boundary", "disorientation_deg": 60.0, "guest": "N", "series": ["The resistance that guests add to the Σ3 (112)[1-10] symmetric tilt boundary of Ir (fcc)", "The resistance that N adds to conductors' grain boundaries"], "method": "Landauer transmission at zero bias between two semi-infinite perfect crystals, from plane-wave PAW DFT in our DFT code, in r²SCAN, PBEsol, LAK (the meta-GGA of Lebeda, Aschebrock and Kümmel) and PBEsol+SOC (with spin–orbit coupling), all on one structure. The junction's potential comes from a slab of 63 atoms, with about 15 Å or more of each crystal, k-points that span 38 Å or more, a Gaussian smearing of 0.1 eV and no search for lower electronic states. Each crystal's potential comes from a bulk run of its own. The plane waves fade out smoothly around 570 eV in r²SCAN, 480 eV in PBEsol, 570 eV in LAK and 480 eV in PBEsol+SOC. The conductance per area, G, is averaged over the electrons' energies at 300 K, with the atoms at rest, and is summed over 1,002 inequivalent k-points in r²SCAN, which the program refined. With G₁ and G₂ the perfect crystals' ballistic conductances, the specific resistance is 1/G − (1/G₁ + 1/G₂)/2, a formula that takes the arriving electrons' directions to be randomised. 1 fΩ m² is 10⁻¹⁵ Ω m². Those sizes and methods are of the cell with 5.52 guests per nm². The clean boundary has the same cutoffs, in its own repeat.", "structure_found_by": "The clean boundary is flat, ordered and at 0 K. 2,336 trials on interatomic potentials, ranked by the learned potential PET-MAD, proposed its forms. r²SCAN relaxed the best in a periodic bicrystal, whose boundaries are about 13 Å apart, and this is the lowest that ended soundly, or the simplest that ties with it. It was then set between two perfect crystals at r²SCAN's lattice, which were held at the offset of that bicrystal's grains, and r²SCAN relaxed the 19 Å between them again, in a slab with about 7 Å or more of each. At 1.38 guests per nm², a learned potential proposed the guest's sites, r²SCAN relaxed 6 of them, and the lowest sound one was taken. Each denser cell starts from that site in a smaller repeat, with no new search, so it needn't be the lowest form at its coverage, and whether it would form wasn't calculated. Every cell was relaxed as a bicrystal with guests at one of its two boundaries, whose grains could part and slide, and then between perfect crystals as the clean one was. The guests are an ordered array, and not a random one. The dilute guest had no moment over 0.1 μB, so no cell has spin.", "tests": "On 15 ordered grain boundaries in 11 conductors, 25 Å of each crystal in the slab changed the resistance by at most 0.5%. Relaxing a region about 10 Å thicker around each of those boundaries changed its resistance by at most 2%. As a second code, SIESTA with TBtrans repeated 200 of our smaller ordered boundaries in PBEsol, on the same structures and by the same formula. Of those, 95 had a guest, and 183 were drawn at random. It gave no result on 2 more. Our DFT code's whole resistance differed from SIESTA's by a median 1.3%, and by at most 20%. In seven null tests, in which the guest was the host's own atom in a shaken supercell, the resistance came within 1.5% of the clean boundary's, and our margin for a real change is twice that. Without the refined run, what the guests add in the main method moved by a median 0.2% of the clean boundary's resistance, and by at most 3%, in 51 cells of 19 cases. A null test at copper's coherent twin was then 3.6% off, so without that run the margin is 7% at a boundary that reflects under a tenth.", "lab_check": "We found no usable measurement of what a known amount of an impurity adds to a boundary's resistance. On elemental metals' clean boundaries this method missed its lab check, as in earlier studies, since real polycrystals resisted up to several times as much.", "the_dilute_site": {"about": "In r²SCAN, PBEsol and RPBE, on r²SCAN's structures, scaled to each method's lattice, at a fixed length and at 0 K. A negative energy favours the boundary over the guest's lowest site in the bulk. In 20 tests, twice the area moved such an energy by about 0.04 eV on average (3 to 6% of the mean size), and by 0.2 eV at most. The lab check above isn't of these energies.", "sort": "an added atom", "distance_from_the_boundary's_plane_A": 0.18, "segregation_energy_eV": {"r²SCAN": -0.65, "PBEsol": -0.83, "RPBE": -0.59}}, "by_coverage": [{"guests_per_nm2": 1.38, "guests'_spacing_along_their_rows_and_between_those_A": [8.6, 8.4], "doubts": ["Some of these results are doubtful; see the notes after them."], "results": {"r²SCAN": {"specific_resistance_fOhm_m2": 0.511, "conductance_per_fOhm_m2": 0.9872, "perfect_crystal's_ballistic_conductance_per_fOhm_m2": 1.99, "percent_of_channels_reflected": 50.5, "program's_estimate_of_the_k_sum's_error_in_the_conductance_percent": 0.9}, "PBEsol": {"specific_resistance_fOhm_m2": 0.499, "conductance_per_fOhm_m2": 1.003, "perfect_crystal's_ballistic_conductance_per_fOhm_m2": 2.01, "percent_of_channels_reflected": 50.1, "program's_estimate_of_the_k_sum's_error_in_the_conductance_percent": 0.9}, "LAK": {"specific_resistance_fOhm_m2": 0.535, "conductance_per_fOhm_m2": 0.9567, "perfect_crystal's_ballistic_conductance_per_fOhm_m2": 1.96, "percent_of_channels_reflected": 51.2, "program's_estimate_of_the_k_sum's_error_in_the_conductance_percent": 0.9}, "PBEsol+SOC": {"specific_resistance_fOhm_m2": 0.545, "conductance_per_fOhm_m2": 0.9334, "perfect_crystal's_ballistic_conductance_per_fOhm_m2": 1.9, "percent_of_channels_reflected": 50.9, "program's_estimate_of_the_k_sum's_error_in_the_conductance_percent": 0.9}}, "clean_boundary's_specific_resistance_fOhm_m2": {"r²SCAN": 0.575, "PBEsol": 0.563, "LAK": 0.603, "PBEsol+SOC": 0.602}, "added_resistance_fOhm_m2": {"r²SCAN": -0.064, "PBEsol": -0.063, "LAK": -0.068, "PBEsol+SOC": -0.056}, "added_as_percent_of_the_clean": {"r²SCAN": -11, "PBEsol": -11, "LAK": -11, "PBEsol+SOC": -9}, "agreement": "All 4 methods with a value have it lower the resistance, by 9% to 11%.", "in_r²SCAN": {"guest's_neighbours_within_1.25_times_its_shortest_bonds_A": {"Ir": [1.97, 2.03, 2.09, 2.09, 2.09]}, "widening_over_the_clean_boundary_A": 0.07, "grains'_slide_from_the_start_A": 0.11, "largest_change_in_a_distance_under_3.5_A_from_the_start_A": 0.05, "guest's_Bader_charge_e": -0.93}, "notes_on_the_results": {"doubts": ["In r²SCAN and PBEsol and LAK and PBEsol+SOC this cell or the clean one lacks the second, refined self-consistent run, so their difference is less sure."]}}, {"guests_per_nm2": 2.76, "guests'_spacing_along_their_rows_and_between_those_A": [5.4, 6.7], "doubts": ["Some of these results are doubtful; see the notes after them."], "results": {"r²SCAN": {"specific_resistance_fOhm_m2": 0.536, "conductance_per_fOhm_m2": 0.9651, "perfect_crystal's_ballistic_conductance_per_fOhm_m2": 2.0, "percent_of_channels_reflected": 51.7, "program's_estimate_of_the_k_sum's_error_in_the_conductance_percent": 0.8}, "PBEsol": {"specific_resistance_fOhm_m2": 0.521, "conductance_per_fOhm_m2": 0.9804, "perfect_crystal's_ballistic_conductance_per_fOhm_m2": 2.01, "percent_of_channels_reflected": 51.1, "program's_estimate_of_the_k_sum's_error_in_the_conductance_percent": 0.8}, "LAK": {"specific_resistance_fOhm_m2": 0.567, "conductance_per_fOhm_m2": 0.9298, "perfect_crystal's_ballistic_conductance_per_fOhm_m2": 1.97, "percent_of_channels_reflected": 52.7, "program's_estimate_of_the_k_sum's_error_in_the_conductance_percent": 0.8}, "PBEsol+SOC": {"specific_resistance_fOhm_m2": 0.563, "conductance_per_fOhm_m2": 0.9183, "perfect_crystal's_ballistic_conductance_per_fOhm_m2": 1.9, "percent_of_channels_reflected": 51.7, "program's_estimate_of_the_k_sum's_error_in_the_conductance_percent": 0.8}}, "clean_boundary's_specific_resistance_fOhm_m2": {"r²SCAN": 0.575, "PBEsol": 0.563, "LAK": 0.603, "PBEsol+SOC": 0.602}, "added_resistance_fOhm_m2": {"r²SCAN": -0.039, "PBEsol": -0.041, "LAK": -0.036, "PBEsol+SOC": -0.039}, "added_as_percent_of_the_clean": {"r²SCAN": -7, "PBEsol": -7, "LAK": -6, "PBEsol+SOC": -6}, "agreement": "All 4 methods with a value have it lower the resistance, by 6% to 7%.", "in_r²SCAN": {"guest's_neighbours_within_1.25_times_its_shortest_bonds_A": {"Ir": [2.04, 2.05, 2.05, 2.05, 2.17]}, "widening_over_the_clean_boundary_A": 0.17, "grains'_slide_from_the_start_A": 0.44, "largest_change_in_a_distance_under_3.5_A_from_the_start_A": 0.49, "guest's_Bader_charge_e": -0.93}, "notes_on_the_results": {"doubts": ["From its start at the searched site the grains slid by 0.4 Å, and neighbours' distances changed by up to 0.5 Å. So the boundary has changed its form, and the added resistance includes that.", "In r²SCAN and PBEsol and LAK and PBEsol+SOC this cell or the clean one lacks the second, refined self-consistent run, so their difference is less sure."]}}, {"guests_per_nm2": 5.52, "guests'_spacing_along_their_rows_and_between_those_A": [2.7, 6.7], "doubts": ["Some of these results are doubtful; see the notes after them."], "results": {"r²SCAN": {"specific_resistance_fOhm_m2": 0.674, "conductance_per_fOhm_m2": 0.8513, "perfect_crystal's_ballistic_conductance_per_fOhm_m2": 2.0, "percent_of_channels_reflected": 57.4, "program's_estimate_of_the_k_sum's_error_in_the_conductance_percent": 0.8}, "PBEsol": {"specific_resistance_fOhm_m2": 0.648, "conductance_per_fOhm_m2": 0.8732, "perfect_crystal's_ballistic_conductance_per_fOhm_m2": 2.01, "percent_of_channels_reflected": 56.6, "program's_estimate_of_the_k_sum's_error_in_the_conductance_percent": 0.8}, "LAK": {"specific_resistance_fOhm_m2": 0.716, "conductance_per_fOhm_m2": 0.8168, "perfect_crystal's_ballistic_conductance_per_fOhm_m2": 1.97, "percent_of_channels_reflected": 58.5, "program's_estimate_of_the_k_sum's_error_in_the_conductance_percent": 0.8}, "PBEsol+SOC": {"specific_resistance_fOhm_m2": 0.674, "conductance_per_fOhm_m2": 0.8334, "perfect_crystal's_ballistic_conductance_per_fOhm_m2": 1.9, "percent_of_channels_reflected": 56.2, "program's_estimate_of_the_k_sum's_error_in_the_conductance_percent": 0.9}}, "clean_boundary's_specific_resistance_fOhm_m2": {"r²SCAN": 0.575, "PBEsol": 0.563, "LAK": 0.603, "PBEsol+SOC": 0.602}, "added_resistance_fOhm_m2": {"r²SCAN": 0.1, "PBEsol": 0.085, "LAK": 0.113, "PBEsol+SOC": 0.072}, "added_as_percent_of_the_clean": {"r²SCAN": 17, "PBEsol": 15, "LAK": 19, "PBEsol+SOC": 12}, "agreement": "All 4 methods with a value have it raise the resistance, by 12% to 19%.", "in_r²SCAN": {"guest's_neighbours_within_1.25_times_its_shortest_bonds_A": {"Ir": [1.94, 2.01, 2.04, 2.04]}, "widening_over_the_clean_boundary_A": 0.29, "grains'_slide_from_the_start_A": 1.0, "largest_change_in_a_distance_under_3.5_A_from_the_start_A": 0.55, "guest's_Bader_charge_e": -0.88}, "notes_on_the_results": {"doubts": ["From its start at the searched site the grains slid by 1.0 Å, and neighbours' distances changed by up to 0.6 Å. So the boundary has changed its form, and the added resistance includes that.", "In r²SCAN and PBEsol and LAK and PBEsol+SOC this cell or the clean one lacks the second, refined self-consistent run, so their difference is less sure."]}}], "the_boundary": {"about": "In r²SCAN, for the clean boundary in the periodic bicrystal. A bond joins atoms within 3.28 Å. An atom is disturbed if its neighbours lie, as a root mean square, over a tenth of the shortest bond from their places in either grain.", "lattice_constants_A": [3.845, 3.845, 3.845], "energy_J_m2": 0.97, "excess_volume_A3_per_A2": 0.23, "repeat's_area_A2": 18.1, "the_boundary's_plane_is": "a glide plane", "disturbed_atoms_per_nm2": 33.1, "net_bonds_missing_per_nm2": 22.1, "shortest_distances_A": {"bicrystal": {"Ir–Ir": 2.62}, "bulk": {"Ir–Ir": 2.72}}}, "structure_at_5.52_guests_per_nm2": {"guest's_place_among_the_atoms_between_counted_from_0": 12, "repeat_in_the_plane_A": [[2.7188, 0.0, 0.0], [0.0, 6.6597, 0.0]], "lower_crystal": {"fills_the_heights_below_A": 3.251, "vectors_A": [[-2.7188, 0.0, 0.0], [0.0, -6.6597, 0.0], [1.3594, -2.2199, 0.7849]], "atoms_A": [["Ir", 0.678, 6.111, 5.998]]}, "atoms_between_A": [["Ir", 2.037, 6.108, 3.652], ["Ir", 0.678, 3.888, 4.436], ["Ir", 2.037, 1.661, 5.202], ["Ir", 0.678, 6.101, 6.013], ["Ir", 2.037, 3.888, 6.793], ["Ir", 0.678, 1.672, 7.539], ["Ir", 2.037, 6.113, 8.377], ["Ir", 0.678, 3.893, 9.168], ["Ir", 2.037, 1.68, 9.881], ["Ir", 0.678, 6.098, 10.708], ["Ir", 2.037, 3.874, 11.63], ["Ir", 0.678, 1.604, 12.174], ["N", 0.678, 4.181, 13.119], ["Ir", 0.678, 6.089, 13.496], ["Ir", 2.037, 1.541, 14.447], ["Ir", 0.678, 3.732, 15.082], ["Ir", 2.037, 5.988, 15.945], ["Ir", 0.677, 1.578, 16.759], ["Ir", 2.037, 3.8, 17.486], ["Ir", 0.677, 6.007, 18.275], ["Ir", 2.037, 1.559, 19.103], ["Ir", 0.677, 3.778, 19.853], ["Ir", 2.037, 5.994, 20.645], ["Ir", 0.677, 1.56, 21.441], ["Ir", 2.037, 3.786, 22.206]], "upper_crystal": {"fills_the_heights_above_A": 22.613, "vectors_A": [[2.7188, 0.0, 0.0], [0.0, 6.6597, 0.0], [-1.3594, 2.2199, 0.7849]], "atoms_A": [["Ir", 2.037, 1.566, 19.081]]}}, "run_times": ["r²SCAN relaxation between two leads, in our DFT code, 2 runs (42 to 43 atoms): 56 to 223 s each on 16 vCPUs (AMD EPYC, Intel Xeon 6975P-C).", "r²SCAN relaxation of a bicrystal and its third vector, in our DFT code, 2 runs (128 to 129 atoms): 101 to 427 s each on 32 vCPUs (AMD EPYC 9755).", "r²SCAN relaxation between two leads, in our DFT code, 2 runs (85 to 169 atoms): 336 to 1,114 s each on 32 vCPUs (AMD EPYC 9755).", "r²SCAN transmission in our DFT code, 2 runs (125 to 249 atoms): 1,973 to 25,951 s each on 32 vCPUs (AMD EPYC 9755, Intel Xeon).", "PBEsol transmission in our DFT code, 2 runs (125 to 249 atoms): 1,814 to 4,359 s each on 32 vCPUs (AMD EPYC 9755).", "LAK transmission in our DFT code, 2 runs (125 to 249 atoms): 2,049 to 15,160 s each on 32 vCPUs (AMD EPYC 9755, Intel Xeon).", "PBEsol+SOC transmission in our DFT code, 2 runs (125 to 249 atoms): 437 to 1,994 s each on one H100.", "r²SCAN transmission in our DFT code, 2 runs (62 to 63 atoms): 892 to 1,438 s each on 16 vCPUs (Intel Xeon 6975P-C, Intel Xeon Platinum 8488C).", "PBEsol transmission in our DFT code, 2 runs (62 to 63 atoms): 589 to 1,396 s each on 16 vCPUs (Intel Xeon 6975P-C, Intel Xeon Platinum 8488C).", "LAK transmission in our DFT code, 2 runs (62 to 63 atoms): 877 to 1,454 s each on 16 vCPUs (Intel Xeon 6975P-C, Intel Xeon Platinum 8488C).", "PBEsol+SOC transmission in our DFT code, 2 runs (62 to 63 atoms): 1,089 to 1,647 s each on 32 vCPUs (AMD EPYC).", "r²SCAN relaxation of a bicrystal and its third vector, in our DFT code, 4 runs (32 to 65 atoms): 42 to 240 s each on 16 vCPUs (Intel Xeon 6975P-C)."]}